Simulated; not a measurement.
{"formula": "CaFeP4O12", "space_group": "C2/c", "property": "band gap", "method": {"name": "HSE06, without phonons or spin–orbit coupling", "program": "dft", "known_error": "In our tests on 44 magnetic insulators of 3d metals, HSE06 missed the measured gap, mostly an edge of absorption, by 0.7 eV on average, and was usually too wide."}, "notes": ["Excitations within a partly filled d shell can absorb light far below this gap.", "Coordinates of k are in the reciprocal axes of the conventional cell.", "The remaining notes are on the crystal's structure and ground state.", "r²SCAN+U can choose the wrong magnetic order, or give one to a crystal that really has none."], "values": {"band_gap_eV": 4.46, "gap_type": "direct", "valence_top_at": "zone-boundary point k = (1, 0, 0)", "conduction_bottom_at": "zone-boundary point k = (1, 0, 0)", "least_direct_gap_eV": 4.46, "sizes_of_the_largest_moments_within_atomic_spheres_μB": {"Fe": 3.47}}, "structure": {"cell": {"a": 12.355, "b": 8.741, "c": 9.964, "beta": 119.43}, "sites": [["Ca", "4e", 0, 0.549, 0.25], ["Fe", "4c", 0.25, 0.25, 0], ["P", "8f", 0.0043, 0.2208, 0.472], ["P", "8f", 0.1912, 0.0021, 0.6982], ["O", "8f", 0.0402, 0.3595, 0.4198], ["O", "8f", 0.0522, 0.2392, 0.9252], ["O", "8f", 0.0871, 0.1198, 0.1756], ["O", "8f", 0.1233, 0.1119, 0.5523], ["O", "8f", 0.2098, 0.4214, 0.8209], ["O", "8f", 0.2294, 0.0854, 0.8438]], "relaxed_in": "r²SCAN+U (U = 2.5 eV on Fe)", "starting_structure": "a calculated one from the Materials Project"}, "ground_state": {"method": "r²SCAN+U", "program": "dft", "energy_above_hull_meV_per_atom": 0, "band_gap_eV": 3.79, "magnetic_order": "antiferromagnetic"}, "run_times": {"this_property": ["HSE06 single point with band energies (36 atoms, 16 k-points, bands at 3 k-points, spin-polarised): 2.0 min on 16 vCPUs (AMD EPYC)."]}}